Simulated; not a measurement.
{"formula": "NaTa3N5", "space_group": "Cmcm", "property": "optical response and colour of a metal", "method": {"name": "r²SCAN", "program": "dft", "known_error": "In our tests on 21 metals, its reflectance near 633 nm missed the measured one by 4 percentage points in the median, but by 19 to 28 in copper, TiN and AuAl₂, and in an earlier test by 38 in VN."}, "notes": ["The spectrum is that of independent particles, without local fields or spin–orbit coupling. The free electrons' damping isn't calculated, but taken as 0.1 eV. The transitions between bands are smeared by 0.1 eV, and their lifetimes, which would smooth peaks and dips, are left out.", "A reflectance is a flat surface's at normal incidence, and the colour is that of its mirror reflection in daylight. They and ε are means over polarisations. The film is free-standing and has that mean ε, and the sunlight is AM1.5G. The sphere is far smaller than the wavelength, and a value for a range is a mean over photon energy. The dip is the lowest clear local minimum from 390 to 750 nm, and its place is only rough.", "The lowest plasmon is taken as the first energy at which ε₁ rises through zero with an ε₂ under 2, or under 5 if that zero is sharp. The strongest peak of energy loss can lie far higher. Over 8 eV ε₁ often grazes zero, so the plasmon can be many eV wide, and another zero could have counted. Its energy hasn't been tested against measurement."], "values": {"unscreened_plasma_energy_of_free_electrons_eV": 2.47, "least_unscreened_plasma_energy_over_polarisations_eV": 2.4, "polarisation_of_plasmon_and_onset": "none, as they are those of the mean ε", "lowest_plasmon_eV": 15.67, "interband_onset_eV": null, "reflectance_percent": {"450 nm": 30, "550 nm": 21, "633 nm": 21, "650 nm": 22}, "permittivity_at_633_nm": {"ε1": 4.5, "ε2": 3.8}, "dip_in_reflectance": {"wavelength_nm": 600, "reflectance_percent": 19}, "interband_ε2": {"0.5 eV": 9.0, "0.75 eV": 9.6, "1 eV": 7.0, "1.25 eV": 9.6, "1.5 eV": 7.0, "2 eV": 3.4, "3 eV": 5.3, "5 eV": 9.2}, "colour_CIELAB": {"L*": 53, "a*": 4, "b*": -13, "C*": 13}, "sunlight_absorbed_by_an_opaque_piece_percent": 70, "daylight_through_a_10_nm_film_percent": 71, "width_of_hyperbolic_range_eV": 0.0, "absorption_of_a_small_sphere_in_water_um2_per_um3": {"400 to 700 nm": 7.0, "700 to 1350 nm": 8.7}, "mean_interband_ε2_from_800_to_2500_nm": 8.5}, "structure": {"cell": {"a": 4.003, "b": 10.2, "c": 10.366}, "sites": [["Na", "4c", 0, 0.0061, 0.25], ["Ta", "4c", 0, 0.2983, 0.25], ["Ta", "8f", 0, 0.3597, 0.547], ["N", "4c", 0, 0.7525, 0.25], ["N", "8f", 0, 0.1805, 0.0792], ["N", "8f", 0, 0.455, 0.1211]], "relaxed_in": "r²SCAN", "starting_structure": "a measured one from the Crystallography Open Database"}, "ground_state": {"method": "r²SCAN", "program": "dft", "energy_above_hull_meV_per_atom": 42, "magnetic_order": "none"}, "notes_on_the_results": {"notes": ["The free electrons' plasma energy is 2.47 eV (2.6 along a, 2.4 along b and 2.4 along c). The mean ε₁ first rises through zero at 0.76 eV, but with an ε₂ of 11 that is too damped to count as a plasmon. The lowest zero that is sharp, or has little loss, is the plasmon at 15.67 eV.", "Up to 8 eV, the mean ε₂ of the transitions between bands has local peaks of 9.7 at 1.2 eV and 10 at 4.2 eV. It is already over 1 at 0.3 eV, the lowest energy that is looked at, so no onset is given. A clear window, in which it stays under 1 just above the plasmon, is looked for only where the plasmon lies under 5 eV.", "At 633 nm, depending on the polarisation, it reflects 20% along a, 21% along b and 22% along c, a contrast of 2 points.", "Between 0.5 and 5 eV, a small sphere of it in water absorbs with its most prominent peak at 1.79 eV, where its cross-section for each volume is 12 μm² per μm³ and ε is 3.1 + 5.5i for the polarisation that absorbs most. By 5 eV that cross-section has risen further, to 40. The sphere's plasmon needs ε₁ near −3.5 and a small ε₂.", "From 0.66 eV to 0.87 eV, ε₁ is negative for one polarisation and positive for another. But to count as hyperbolic it has to be larger in size than ε₂ in both, and no such range is 0.05 eV wide. Within that stretch it comes nearest at 0.80 eV, where ε is −0.46 + 10i along a, −1.9 + 14i along b and 4.1 + 4.1i along c."]}, "run_times": {"this_property": ["r²SCAN single point with independent-particle optics (18 atoms, 324 k-points, 99 empty bands): 8.8 min on 16 vCPUs (AMD EPYC)."]}}